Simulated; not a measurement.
{"formula": "Sc3PtAl3Sn2", "space_group": "P-62m", "property": "Mössbauer parameters", "of": {"nucleus": "119Sn"}, "method": {"name": "r²SCAN", "program": "dft", "known_error": "In our tests its isomer shifts missed 27 measured ones by 0.12 mm/s on average, and its splittings were typically a quarter off, and too large for tin(II)."}, "notes": ["The parameters are for atoms at rest. Velocities are for the γ ray of 23.87 keV. The splitting has the sign of eQVzz, for the excited level's tabulated quadrupole moment Q of −132 mb (Stone, IAEA, INDC(NDS)-0833, 2021).", "The isomer shift is against CaSnO₃ or SnO₂, from the density at the nucleus by a straight line that is fitted to the measured shifts of 27 sites. How well it ranks similar crystals hasn't been tested.", "Spin–orbit coupling is left out, which can move the gradients at and beside Pt and Sn. In our tests it moved some heavy elements' by next to nothing, and Bi's in Bi₂Se₃ by over half."], "values": {"sites": {"Sn": {"isomer_shift_mm_per_s": 1.69, "quadrupole_splitting_mm_per_s": 0.94, "Vzz_1e21_V_per_m2": -11.3, "asymmetry": 0, "Vzz_axis": "along c"}}}, "structure": {"cell": {"a": 7.004, "c": 4.146}, "sites": [["Sc", "3f", 0.3975, 0, 0], ["Pt", "1a", 0, 0, 0], ["Al", "3g", 0.7724, 0, 0.5], ["Sn", "2d", "1/3", "2/3", 0.5]], "relaxed_in": "r²SCAN", "starting_structure": "a calculated one from the Alexandria database"}, "ground_state": {"method": "r²SCAN", "program": "dft", "energy_above_hull_meV_per_atom": 27, "magnetic_order": "none"}, "notes_on_the_results": {"notes": ["By Löwdin's projections, Sn's valence shell holds 1.27 s and 3.24 p electrons, of which the p orbital along the axis of Vzz holds 1.22 electrons, and the two across it 1.01 each on average. These counts move charge from anions to cations, so they compare only between sites with like neighbours, and to about 0.03 electron. In our tests such counts followed large changes of a gradient, but not always those of about 10%. In a few test crystals an s electron was worth about +3.6 mm/s of shift, and a p electron −0.4."]}, "run_times": {"this_property": ["r²SCAN single point with electric field gradients (9 atoms, 2,880 k-points): 16 s on 16 vCPUs (AMD EPYC).", "r²SCAN single point with electric field gradients (9 atoms, 1,215 k-points): 29 s on 4 vCPUs (AMD EPYC).", "r²SCAN single point (9 atoms, 588 k-points): 25 s on 4 vCPUs (AMD EPYC).", "Together these used 7.9 vCPU-minutes."]}}